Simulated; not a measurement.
{"formula": "BaSe3", "space_group": "P-42_1m", "property": "point defect", "of": {"defect": "S on Se's site", "site": ["Se", "4e", 0.1917, 0.6917, 0.4848]}, "method": {"name": "HSE06 supercell at one k-point, with the atoms held where r²SCAN+rVV10 left them after a search in PBEsol, and corrected for its size", "program": "VASP 6.6.1, with our DFT code for the band gap and the permittivities, and pydefect 0.10.1 for the correction", "known_error": "This sort of defect wasn't checked systematically, but donors' levels deeper than 0.1 eV were 0.3 eV from measured ones on average, and anion vacancies' 0.5 eV."}, "notes": ["Charges from +2 to −2 were calculated, in a supercell of 48 atoms whose images lie 10.3 Å apart. There, at one mean-value k-point, away from Γ, VASP relaxed 16 defect structures with PBEsol, and then, with r²SCAN+rVV10, the best at each charge that the defect held. A relaxation stops, often at its first step in the second functional, once it is predicted to gain under 4 meV more in the first or 8 meV in the second, and that gain is counted. One that runs out of steps may have up to 50 meV left. The size correction (after Kumagai and Oba) uses a static permittivity of 12.3 to 13.9 by axis. Of two sites it is on the one that is lowest at a charge of 0, by 0.18 eV in PBEsol. Its other charges were started only there, and on another site its levels may differ.", "An electron that might trap itself beside it wasn't sought. Only the nearest neighbours are listed, so longer bonds may be left out.", "The remaining notes are on the crystal's structure and ground state.", "The gap in r²SCAN+rVV10 is typically 20 to 30% too narrow, by our tests."], "caution": "The crystal's structure or ground state is in some doubt; see the notes after the results.", "structure": {"cell": {"a": 7.297, "c": 4.233}, "sites": [["Ba", "2a", 0, 0, 0], ["Se", "2c", 0, 0.5, 0.1713], ["Se", "4e", 0.1917, 0.6917, 0.4848]], "relaxed_in": "r²SCAN+rVV10", "starting_structure": "a measured one from the Crystallography Open Database"}, "values": {"host_band_gap_eV": 1.91, "stable_charges": [0], "transition_levels": []}, "ground_state": {"method": "r²SCAN+rVV10", "program": "our DFT code", "energy_above_hull_meV_per_atom": 0, "magnetic_order": "none"}, "notes_on_the_results": {"notes": ["VASP then ran HSE06 on two of the defect's structures and on the perfect cell, with the atoms held. Those are the states that were stable in r²SCAN or might become so, and the hybrid hasn't tested any other charge. The valence-band top is the perfect cell's highest level, moved by r²SCAN's step from its k-point to the true top, and the gap of 1.9 eV is HSE06's by our DFT code.", "The defect is neutral at every Fermi level, with no level found in the gap. No positive state was found to be stable in the gap. No negative state was found to be stable in the gap (though the crossing (0/−2) lies only 0.16 eV inside the conduction band).", "Counting from the valence-band top, the study from r²SCAN+rVV10's energies, in the same gap, has no level in the gap.", "At a charge of 0, it has 1 Se at 2.23 Å, where Se had 1 Se at 2.38 Å.", "The remaining notes are on the crystal's structure and ground state.", "Learned potentials relaxed some other structures of this formula and put them higher, and DFT didn't calculate them, so one may still be lower."]}, "run_times": {"this_property": ["Our DFT code, r²SCAN single point, 2 runs (8 atoms): 6 s (48 k-points) and 14 s (160 k-points) on 4 vCPUs (Intel Xeon 6975P-C).", "Our DFT code, r²SCAN single point with band energies, 5 runs (8 atoms): from 6 s (48 k-points, bands at 6 k-points) to 34 s (48 k-points, bands at 47 k-points) on 4 vCPUs, summing to 68 s.", "Our DFT code, HSE06 single point with band energies (8 atoms, 64 k-points, bands at 1 k-point): 53 s on 16 vCPUs (AMD EPYC).", "Our DFT code, r²SCAN DFPT Γ-point phonons, permittivity and Born charges with their ground state (8 atoms, 90 k-points, further k-points of its own for the field's response): 52 s on 16 vCPUs (AMD EPYC).", "pydefect, finite-size charge corrections, 21 runs: 2 to 5 s each on 4 vCPUs, summing to 53 s.", "Its runs, timed or not, include those on the perfect crystal, and the semilocal search for the defect's structures."]}}